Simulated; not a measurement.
{"what": "The passage of one W atom through monolayer h-BN with a four-atom hole (one N and its three neighbours) whose 6 rim atoms each carry one H.", "series": ["Metals through monolayer h-BN with a four-atom hole (one N and its three neighbours) whose 6 rim atoms each carry one H (the metal changes)", "W through openings in monolayer h-BN (the opening changes)"], "method": "Plane-wave PAW DFT in our DFT code, with a smooth cutoff about 510 eV, Gaussian smearing of 0.01 eV, a dipole correction and a search for lower electronic states at each minimum and top. Structures, and every value that names no other method, are from r²SCAN+rVV10 on Γ alone, at its own lattice constant. The values of HSE06+rVV10, rev-vdW-DF2, RPBE are single points at those structures, and not their own minima or saddles. HSE06's rVV10 has our DFT code's own fitted damping. RPBE has no dispersion. The periodic cell is neutral, with one guest, and the sheet free-standing, with no substrate, metal film or field. Energies are static, with no zero-point or thermal terms, and with collinear spin and no spin–orbit coupling.", "search": "The learned potential PET-MAD-S 1.6 proposed the structures: it dropped the atom on up to ten spots of each face (or of one, where they're alike) and put it at 16 random places in the sheet, all within 3.1 Å of the defect's middle, and relaxed 6 ways through, of which 1 had its minima relaxed in DFT. The minima and tops given here were then relaxed in r²SCAN+rVV10, with every atom free and the cell fixed, the tops by a climbing elastic band. The atom was also dropped into the widest channel in r²SCAN+rVV10 itself. The path is the lowest over all those hops, which may be joined through copies by symmetry. Hops that looked far lower than the highest weren't climbed. No path was tried on which the atom stays behind in place of one of the sheet's, so a lower route may exist.", "lab_check": "The barriers are unchecked, as we found no measured one for a metal's passage through a known opening. Against related measurements, mostly on supported sheets or bulk crystals, r²SCAN+rVV10 missed two of our marks. Taking a top under the free atom's energy plus 0.3 eV as passable, it gave 4 of 5 reported outcomes (3 of them inferred with DFT's help), but not the only one that was blocked, Au at bilayer silica. For K on graphene it gave a binding 46% (0.46 eV) stronger, and a height just over 7% lower, than those on graphite, against marks of 25% and 7%. It met our marks on 6 bond lengths in graphene's holes (1.2% off on average; 4 are EXAFS fits of N-doped carbon powders) and on adatoms' sites and magnetism (5 of 6 right, but not Co's site).", "known_errors": "The search can miss a lower path or minimum. A second one, with other random starts and twice the effort, moved 5 of 58 random cases' barriers by over 0.1 eV: one down by 0.4 eV (53%), and four up by 8 to 14%. Another learned potential led DFT to a barrier over 0.1 eV lower in 2 of 27 (by 4 to 5%), and to such a deeper minimum in 1 of 28 (by 7% of its binding). Cells about twice as large moved 10 barriers by 0.05 eV on average (1.5% of their mean, but 45% of the smallest), and their binding energies by up to 7%, though the cases that depend most on the k-mesh weren't among them. In 4 cases VASP, on the same structures, differed by up to 0.02 eV in the barrier (at most 8%) and up to 0.13 eV in the binding energy (29% of that one).", "definitions": "A minimum counts if the guest has pulled none of the sheet's atoms from its place and lies within 3.9 Å of the defect's axis, or else only where no other was found. A landing is the lowest such one that an atom dropped from that side relaxed into, which can lie within the sheet, or at which the proposed paths stopped at over 0.5 Å from the middle on that side, if the way from there has the same top. A barrier is the path's top over that landing, so it leaves out the energy to get away again afterwards. The binding energy is the free atom's and the empty sheet's, less that of the deepest minimum that counts, which needn't lie on the path. A height is over the sheet's middle plane, as that lies about the atom. The solid metal is bcc W.", "empty_sheet": {"cell": "B33N35H6", "unstrained_lattice_constant_A": 2.499, "faces_are_alike": true, "widest_straight_channel_radius_to_the_nuclei_A": 1.78, "buckling_A": 1.79, "cell_moment_muB": {"r²SCAN+rVV10": 0.0, "HSE06+rVV10": 0.0, "rev-vdW-DF2": 0.0, "RPBE": 0.0}, "highest_filled_and_lowest_empty_level_from_the_upper_vacuum_eV": {"r²SCAN+rVV10": [-5.99, -0.99], "HSE06+rVV10": [-6.55, -1.15]}, "about": "This is the lowest form that was found from starts near the plain cut. One whose atoms have hopped to other sites could be lower.", "largest_move_as_the_opening_relaxed_A": 1.51}, "free_atom_moment_muB": {"r²SCAN+rVV10": 6.0, "HSE06+rVV10": 6.0, "rev-vdW-DF2": 6.0, "RPBE": 6.0}, "outcome": "In r²SCAN+rVV10 the cell's moment is 6 μB at the upper landing and 2 at the top, so the barrier assumes that the spin changes freely on the way.", "energies": {"barrier_from_above_eV": {"r²SCAN+rVV10": 1.23, "HSE06+rVV10": 1.31, "rev-vdW-DF2": 0.68, "RPBE": 1.18}, "binding_energy_eV": {"r²SCAN+rVV10": 0.41, "HSE06+rVV10": 0.37, "rev-vdW-DF2": 0.41, "RPBE": -0.09}, "top_over_the_free_atom_eV": {"r²SCAN+rVV10": 0.81, "HSE06+rVV10": 0.94, "rev-vdW-DF2": 0.27, "RPBE": 1.27}, "deepest_minimum_over_the_solid_metal_eV": {"r²SCAN+rVV10": 7.94}, "top_over_the_solid_metal_eV": {"r²SCAN+rVV10": 9.17}, "deepest_minimum_over_an_adatom_on_the_perfect_sheet_eV": {"r²SCAN+rVV10": -0.07, "HSE06+rVV10": -0.04, "rev-vdW-DF2": -0.07, "RPBE": -0.03}, "top_over_an_adatom_on_the_perfect_sheet_eV": {"r²SCAN+rVV10": 1.16, "HSE06+rVV10": 1.27, "rev-vdW-DF2": 0.62, "RPBE": 1.15}}, "agreement": {"barrier_from_above": "The 4 functionals span 0.63 eV (51% of r²SCAN+rVV10's value), and agree on the sign.", "binding_energy": "The 4 functionals span 0.50 eV (122% of r²SCAN+rVV10's value), and differ in sign.", "top_over_the_free_atom": "The 4 functionals span 1.00 eV (123% of r²SCAN+rVV10's value), and agree on the sign."}, "rates": {"about": "log₁₀ of the passages a second of an atom at the upper landing, by Arrhenius's law with an assumed, and not calculated, attempt frequency of 10¹³ per second. It leaves out getting away on the far side, and the atom's leaving by easier ways.", "at_100_C": {"r²SCAN+rVV10": -3.6, "HSE06+rVV10": -4.7, "rev-vdW-DF2": 3.8, "RPBE": -2.9, "spread_in_decades": 8.5}, "at_400_C": {"r²SCAN+rVV10": 3.8, "HSE06+rVV10": 3.2, "rev-vdW-DF2": 7.9, "RPBE": 4.2, "spread_in_decades": 4.7}}, "landing_from_above": {"height_A": 2.62, "nearest_neighbours_A": {"H": [2.78, 2.86], "B": [2.9]}, "guest_hirshfeld_moment_muB": 5.51, "guest_bader_charge_e": 0.08, "largest_move_of_a_sheet_atom_A": 1.49, "cell_moment_muB": {"r²SCAN+rVV10": 6.0, "HSE06+rVV10": 6.0, "rev-vdW-DF2": 6.0, "RPBE": 6.0}, "highest_filled_and_lowest_empty_level_from_the_upper_vacuum_eV": {"r²SCAN+rVV10": [-4.42, -2.32], "HSE06+rVV10": [-4.93, -2.67]}}, "top_of_the_path": {"height_A": 0.39, "nearest_neighbours_A": {"B": [2.1], "N": [2.13, 2.15]}, "guest_hirshfeld_moment_muB": 1.72, "guest_bader_charge_e": 0.37, "largest_move_of_a_sheet_atom_A": 1.32, "cell_moment_muB": {"r²SCAN+rVV10": 2.0, "HSE06+rVV10": 2.0, "rev-vdW-DF2": 2.0, "RPBE": 2.0}, "highest_filled_and_lowest_empty_level_from_the_upper_vacuum_eV": {"r²SCAN+rVV10": [-3.49, -2.08], "HSE06+rVV10": [-3.64, -1.84]}, "energy_of_bending_the_sheet_alone_eV": 1.85}, "path": {"about": "From above to below, in r²SCAN+rVV10. Energies count from the landing from above, and the images' include the smearing's entropy.", "steps": [{"minimum_eV": 0.0, "height_A": 2.62, "nearest_neighbours_A": {"H": [2.78, 2.86], "B": [2.9]}}, {"hop": "climbed", "top_eV": 1.23, "images_height_A": [2.62, 2.61, 2.25, 2.67, 2.4, 1.59, 0.95, 0.39, 0.59], "images_eV": [0.0, 0.05, 0.22, 0.07, 0.13, 0.41, 0.88, 1.23, 0.88], "images_cell_moment_muB": [6.0, 6.0, 6.0, 6.0, 6.0, 4.0, 2.0, 2.0, 2.0], "its_dips_relaxed": [{"minimum_eV": 0.0, "height_A": 2.62, "nearest_neighbours_A": {"H": [2.77, 2.87], "B": [2.9]}}]}, {"minimum_eV": 0.88, "height_A": 0.59, "nearest_neighbours_A": {"H": [2.04], "N": [2.07, 2.28, 2.35], "B": [2.14]}}, {"hop": "climbed", "top_eV": 1.18, "images_height_A": [0.59, 0.63, 0.28, -0.55, -0.59], "images_eV": [0.88, 0.9, 1.18, 0.97, 0.88], "images_cell_moment_muB": [2.0, 2.0, 2.0, 2.0, 2.0]}, {"minimum_eV": 0.88, "height_A": -0.59, "nearest_neighbours_A": {"H": [2.04], "N": [2.07, 2.28, 2.35], "B": [2.14]}}, {"hop": "a copy of another by symmetry", "top_eV": 1.23, "images_height_A": [-0.59, -0.39, -0.95, -1.59, -2.4, -2.67, -2.25, -2.61, -2.62], "images_eV": [0.88, 1.23, 0.88, 0.41, 0.13, 0.07, 0.22, 0.05, 0.0], "images_cell_moment_muB": [2.0, 2.0, 2.0, 4.0, 6.0, 6.0, 6.0, 6.0, 6.0], "its_dips_relaxed": [{"minimum_eV": 0.0, "height_A": -2.62, "nearest_neighbours_A": {"H": [2.77, 2.87], "B": [2.9]}}]}, {"minimum_eV": 0.0, "height_A": -2.62, "nearest_neighbours_A": {"H": [2.78, 2.86], "B": [2.9]}}], "crosses_this_far_from_the_axis_A": 1.4}, "structures": {"about": "Cartesian positions in Å, from r²SCAN+rVV10, of the guest and of 24 of the sheet's atoms about its way.", "cell": [[14.996, 0.0, 0.0], [-7.498, 12.987, 0.0], [0.0, 0.0, 14.0]], "empty": ["B -2.49 2.89 -0.25", "N -1.26 2.27 -0.64", "B 1.25 -3.62 0.19", "N 1.32 -2.20 0.01", "N 2.57 -0.04 -0.01", "B 0.00 2.96 -0.64", "N 1.26 2.33 -0.90", "N 0.00 4.36 -0.31", "B 2.54 -1.47 0.00", "B 3.76 0.72 -0.18", "B 2.51 2.92 -0.52", "N 3.74 2.17 -0.34", "B -3.75 0.71 0.24", "N -2.59 -0.04 0.63", "N -3.72 2.15 -0.01", "B -1.27 -3.64 0.52", "B -2.57 -1.48 0.64", "N -1.39 -2.25 0.89", "H -0.58 -1.79 1.28", "H -1.76 0.47 0.88", "H -1.28 1.29 -0.89", "H 1.27 1.40 -1.28", "H 1.71 0.46 0.17", "H 0.46 -1.71 -0.17"], "landing_from_above": ["W 1.86 -0.81 2.08", "B -2.51 2.90 0.20", "N -1.25 2.24 0.04", "B 1.26 -3.61 -0.24", "N 1.33 -2.23 -0.65", "N 2.65 -0.07 -0.92", "B 0.00 2.93 0.00", "N 1.25 2.24 -0.02", "N 0.00 4.37 -0.01", "B 2.56 -1.48 -0.65", "B 3.79 0.72 -0.53", "B 2.51 2.90 -0.19", "N 3.75 2.16 -0.35", "B -3.79 0.71 0.53", "N -2.65 -0.08 0.91", "N -3.75 2.16 0.37", "B -1.26 -3.60 0.24", "B -2.57 -1.49 0.64", "N -1.34 -2.23 0.64", "H -0.49 -1.75 0.92", "H -1.84 0.38 1.31", "H -1.24 1.25 -0.12", "H 1.24 1.26 0.20", "H 1.84 0.41 -1.28", "H 0.47 -1.76 -0.88"], "top_of_the_path": ["W 0.12 0.98 -0.02", "B -2.51 2.89 -0.24", "N -1.32 2.28 -0.90", "B 1.26 -3.65 0.08", "N 1.33 -2.28 -0.30", "N 2.53 -0.10 -0.47", "B 0.00 2.99 -0.66", "N 1.28 2.37 -1.19", "N 0.00 4.38 -0.26", "B 2.53 -1.53 -0.24", "B 3.74 0.70 -0.36", "B 2.53 2.94 -0.61", "N 3.74 2.16 -0.47", "B -3.73 0.70 0.29", "N -2.55 -0.04 0.69", "N -3.71 2.13 0.04", "B -1.26 -3.64 0.51", "B -2.53 -1.48 0.67", "N -1.34 -2.25 0.86", "H -0.49 -1.76 1.10", "H -1.82 0.49 1.19", "H -1.56 1.80 -1.77", "H 1.40 2.03 -2.14", "H 1.78 0.19 -1.12", "H 0.49 -1.78 -0.57"]}, "run_times": ["relaxation with r²SCAN+rVV10 in our DFT code (2 atoms): 4 s on 8 vCPUs (AMD EPYC).", "starting structures, relaxed by the learned potential PET-MAD-S 1.6 (74 atoms): 88 s on 4 vCPUs (AMD EPYC).", "r²SCAN+rVV10 relaxations in our DFT code, with searches for lower electronic states, 18 runs (74 to 75 atoms): 35 to 740 s each on 16 vCPUs (AMD EPYC, Intel Xeon).", "a search for resting places and paths, by the learned potential PET-MAD-S 1.6 (75 atoms): 1,328 s on 8 vCPUs (AMD EPYC).", "r²SCAN+rVV10 climbing elastic band in our DFT code, with a search for lower electronic states at its top, 2 runs (75 atoms): 986 to 1,346 s each on 16 vCPUs (AMD EPYC).", "single points in our DFT code, with searches for lower electronic states, by r²SCAN+rVV10, rev-vdW-DF2, RPBE, 4 runs (1 to 75 atoms): 43 to 208 s each on 16 vCPUs (AMD EPYC).", "HSE06+rVV10 single point in our DFT code, started from r²SCAN+rVV10's, with searches for lower electronic states, 4 runs (1 to 75 atoms): 19 to 39 s each on one H200.", "single points in our DFT code, with searches for lower electronic states, by r²SCAN+rVV10 (74 atoms): 34 s on 16 vCPUs (AMD EPYC).", "r²SCAN+rVV10 relaxation of the solid metal in our DFT code (1 atoms): 9 s on 8 vCPUs (AMD EPYC)."]}